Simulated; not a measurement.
{"formula": "RbPdF4", "space_group": "C2/c", "property": "electric field gradients and quadrupole couplings", "method": {"name": "r²SCAN", "program": "dft", "known_error": "In our tests on 74 crystals, none a known magnet or with a U, 83 quadrupole couplings lay typically 10% from the measured ones, but small ones can be far off, and in four salts with nearly degenerate d orbitals Fe's Mössbauer splittings were mostly 1.6 to 3 times too large."}, "notes": ["The gradients are for atoms at rest. Vzz is the tensor's principal value of largest size. A coupling is the size of eQVzz/h, for the isotope's tabulated quadrupole moment Q (Stone, IAEA, INDC(NDS)-0833, 2021). A site's number counts its element's sites in the structure's order.", "The gradients are those of the magnetic state, whose order, uneven filling of the orbitals or slight distortion can give a site a gradient or an asymmetry that the structure's symmetry forbids. Where it makes a site's atoms differ, the largest is given. An NQR line leaves out the hyperfine field of that order, which would split it.", "The remaining notes are on the crystal's structure and ground state.", "r²SCAN can choose the wrong magnetic order, or give one to a crystal that really has none."], "caution": "Some of these results are doubtful; see the notes after them.", "values": {"sites": {"Rb": {"Vzz_1e21_V_per_m2": -2.19, "asymmetry": 0.17, "Vzz_axis": "at 63° to its shortest bond (to F)", "isotope": "87Rb", "quadrupole_coupling_size_MHz": 7.08, "highest_NQR_line_MHz": 3.56}, "Pd": {"Vzz_1e21_V_per_m2": null}, "F1": {"Vzz_1e21_V_per_m2": 18.6, "asymmetry": 0.0}, "F2": {"Vzz_1e21_V_per_m2": 18.0, "asymmetry": 0.35}}}, "structure": {"cell": {"a": 13.933, "b": 5.624, "c": 5.376, "beta": 114.53}, "sites": [["Rb", "4e", 0, 0.2362, 0.25], ["Pd", "4c", 0.25, 0.25, 0], ["F", "8f", 0.1019, 0.3204, 0.8775], ["F", "8f", 0.2116, 0.0775, 0.6467]], "relaxed_in": "r²SCAN", "starting_structure": "a calculated one from the Alexandria database"}, "ground_state": {"method": "r²SCAN", "program": "dft", "energy_above_hull_meV_per_atom": 35, "magnetic_order": "antiferromagnetic"}, "notes_on_the_results": {"notes": ["In 10²¹ V/m², Vzz comes out as −8.42 (asymmetry 0.92) at Pd. That isn't given as a value, since it's what is left of large parts that cancel, on which our codes have disagreed.", "Where the asymmetry is near 1, Vzz's sign and axis say little.", "The remaining notes are on the crystal's structure and ground state.", "Without a U, the gap in r²SCAN of a compound with moments on an open d shell can be several times too narrow."]}, "run_times": {"this_property": ["r²SCAN single point with electric field gradients (24 atoms, 100 k-points, spin-polarised): 85 s on 16 vCPUs (Intel Xeon)."]}}